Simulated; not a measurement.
{"formula": "LiNpBr5", "space_group": "C2/c", "property": "relaxed structure and formation energy", "method": {"name": "r²SCAN+U (U = 1 eV on Np)", "program": "dft", "known_error": "On 18 oxides and halides of Np and Pu in our tests, each left out of the fit of its elements' energies, it missed measured formation enthalpies by 0.04 eV per atom on average, but, partly against estimated enthalpies, it put some halides 0.05 to 0.27 too low."}, "notes": ["A learned potential took the relaxation's first steps, and DFT finished it. No distortion of lower symmetry was looked for, except any that an order of spins or orbitals brings, so the crystal may be unstable against one.", "The values with spin–orbit coupling rest on a further run, with no atom moved and the spins started along c. All the others leave it out.", "The hull is built from a list of measured and predicted phases of these elements, in the same method. Most of those were relaxed by a learned potential and then loosely by DFT, which in a few left the potential's cell as it was.", "The energies of the metals with a U, and of O₂, F₂ and Cl₂, each have a shift that is fitted to measured formation enthalpies.", "In our tests on halides, partly against estimated enthalpies, the method favoured trivalent Np too much, by up to 0.25 eV per atom, which bears on the energy above the hull.", "A label such as Br1 counts that element's sites, in the structure's order.", "The formation energy is relative to bcc Li, Np's fitted energy and solid Br₂.", "Our list of phases has no other structure of this formula, so none was compared.", "The moments on neptunium are the spins alone, without the orbital moment, which opposes the spin and is usually as large or larger. The real moments on neptunium, and their order, may be quite different, or they may vanish.", "Neptunium has no stable isotope, so this crystal is radioactive.", "The formation energy isn't corrected for spin–orbit coupling.", "In our tests on NpO₂ and PuO₂, the gap in r²SCAN+U was 0.9 to 1.4 eV too narrow (against the measured gaps in McCleskey et al., J. Appl. Phys. 113, 013515, 2013).", "With spin–orbit coupling a gap in r²SCAN+U is usually too narrow, so it needn't be nearer the real one than the gap without.", "r²SCAN+U can choose the wrong magnetic order, or give one to a crystal that really has none."], "caution": "Some of these results are doubtful; see the notes after them.", "structure": {"cell": {"a": 10.738, "b": 10.093, "c": 10.635, "beta": 118.23}, "sites": [["Li", "4e", 0, 0.1314, 0.25], ["Np", "4c", 0.25, 0.25, 0], ["Br", "4e", 0, 0.67, 0.25], ["Br", "8f", 0.1173, 0.3015, 0.1598], ["Br", "8f", 0.1711, 0.011, 0.473]], "relaxed_in": "r²SCAN+U (U = 1 eV on Np)", "before_relaxation": {"source": "a calculated one from the Alexandria database", "space_group": "C2/c", "cell": {"a": 10.843, "b": 10.496, "c": 10.647, "beta": 118.65}, "sites": [["Li", "4e", 0, 0.1273, 0.25], ["Np", "4c", 0.25, 0.25, 0], ["Br", "4e", 0, 0.6724, 0.25], ["Br", "8f", 0.1193, 0.2923, 0.1618], ["Br", "8f", 0.1722, 0.0016, 0.4689]]}}, "values": {"formation_energy_eV_per_atom": -1.614, "energy_above_hull_meV_per_atom": 40, "band_gap_eV": 1.93, "gap_is_direct": false, "least_direct_gap_eV": 1.94, "density_g_per_cm3": 4.21, "volume_Å3_per_atom": 36.27, "magnetic_order": "antiferromagnetic", "kind_of_order_is_decided_in_this_method": false, "net_moment_μB_per_formula_unit": 0.0, "band_gap_with_spin_orbit_eV": 1.79, "dimensions_of_bonding": 3, "is_polar": false, "nearest_neighbours_Å": {"Li–Br": 2.52, "Np–Br": 2.74}, "neighbours": {"Li": "4 Br (2 at 2.52 and 2 at 2.57 Å) [LiBr₄ tetrahedron, angles 96 to 122°]", "Np": "6 Br (4 at 2.74 and 2 at 2.86 Å) [NpBr₆ octahedron, angles 86 to 94°]", "Br1": "2 Np at 2.86 Å (147° apart)", "Br2": "1 Li at 2.57 Å and 1 Np at 2.74 Å", "Br3": "1 Li at 2.52 Å and 1 Np at 2.74 Å"}, "lowest_mixture_of_other_formulas": [{"formula": "Li2NpBr6", "space_group": "P-31c", "share_of_atoms": 0.643, "formation_energy_eV_per_atom": -1.693, "structure_is_by_analogy": true}, {"formula": "NpBr4", "space_group": "C2/m", "share_of_atoms": 0.357, "formation_energy_eV_per_atom": -1.583, "structure_is_by_analogy": true}], "energy_above_that_mixture_meV_per_atom": 40}, "notes_on_the_results": {"notes": ["The lowest orders that were compared lie within 1 meV per magnetic atom of each other, so in this method the crystal would order only below about 10 K, if at all, unless other pairs of spins couple more strongly.", "Through its 4 Br, Li shares corners with 4 Np. Through its 6 Br, Np shares corners with 4 Li and 2 Np (Np–Br–Np 147°).", "The magnetic order is undecided, since the lowest states are too close to rank with confidence.", "The gap depends on the order: in r²SCAN+U and on the same k-points, another state, with a net moment of 3.0 μB per formula unit, has a gap that is 0.23 eV narrower.", "Occupations of the f shells' natural orbitals, out of 1 for each spin, with U = 1 eV on Np: Np, majority 1.00 × 3, 0.20, 0.18, 0.12, 0.00 and minority 0.11, 0.10, 0.07, 0.03, 0.02 × 2, 0.00. These 5f orbitals are found without spin–orbit coupling, which would mix them, so the real states are combinations of them.", "The electrons with a U may settle in several states, and this is the lowest that a search found in this cell.", "The band gap is indirect, from a point near k = (0.16, 0.71, 0.07) to the zone-boundary point k = (0.5, 0.5, 0). At their nearest, the two edges' k-points lie 0.24 Å⁻¹ apart. The least direct gap lies at a point near k = (0.26, 0.7, 0.09). Here k is in the reciprocal axes of the conventional cell."]}, "run_times": {"relaxation_and_ground_state": ["The learned potential PET-OMat, first guess at the structure, which DFT may not use (14 atoms): 8 s on 4 vCPUs (Intel Xeon).", "r²SCAN+U single point, 9 runs (14 atoms): from 33 s (12 k-points, spin-polarised, light settings) to 3.9 min (3×3×3 k-mesh, spin-polarised) on 4 vCPUs (Intel Xeon), summing to 12 min.", "r²SCAN+U single point, 4 runs (28 atoms, spin-polarised, light settings): from 24 s (9 k-points) to 41 s (8 k-points) on 16 vCPUs (Intel Xeon), summing to 2.2 min.", "r²SCAN+U search for the lowest filling of the orbitals, 2 runs (14 atoms, 9 k-points, spin-polarised, light settings): 35 s to 6.2 min each on 4 vCPUs (Intel Xeon).", "r²SCAN+U relaxation, 3 runs (14 atoms, spin-polarised): from 1.9 min (98 k-points, 2 steps) to 4.2 min (3×3×3 k-mesh, 14 steps) on 16 vCPUs (Intel Xeon), summing to 8.4 min.", "r²SCAN+U single point with band energies, 4 runs (14 atoms, spin-polarised): from 20 s (16 k-points, bands at 15 k-points) to 2.2 min (98 k-points, bands at 68 k-points) on 16 vCPUs (Intel Xeon), summing to 5.7 min.", "r²SCAN+U+SOC single point with band energies, 2 runs (14 atoms, 16 k-points): 2.6 min (bands at 15 k-points) and 12 min (with a search for the band edges over many further k-points) on 16 vCPUs (Intel Xeon).", "Together these used 9.6 vCPU-hours."]}}